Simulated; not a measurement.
{"formula": "CaAg2PbCl8", "space_group": "P2/m", "property": "relaxed structure and formation energy", "method": {"name": "r²SCAN+rVV10", "program": "dft"}, "notes": ["A learned potential took the relaxation's first steps, and DFT finished it. No distortion of lower symmetry was looked for, except any that an order of spins or orbitals brings, so the crystal may be unstable against one.", "The values with spin–orbit coupling rest on a further run, with no atom moved and the spins started along c. All the others leave it out. In our tests on four compounds of Pb, formation energies lay 0.12 eV per atom below measured enthalpies on average without the coupling, and 0.03 below with it.", "The hull is built from a list of measured and predicted phases of these elements, in the same method. Most of those were relaxed by a learned potential and then loosely by DFT, which in a few left the potential's cell as it was.", "In our tests the cohesive energies of 22 transition metals missed by 0.4 eV per atom on average, and a compound carries its elements' errors in proportion.", "Without spin–orbit coupling, which lowers free atoms of Tl, Pb, Bi and Po, the cohesive energy is too high.", "The states at the Fermi level are averaged over about 0.1 eV.", "A label such as Cl1 counts that element's sites, in the structure's order.", "The formation energy is relative to fcc Ag, fcc Ca, fcc Pb and Cl₂ molecules.", "Our list of phases has no other structure of this formula, so none was compared.", "Without a U, r²SCAN+rVV10 can turn an insulating oxide or halide with moments into a metal.", "r²SCAN+rVV10 can give a metal moments that are too large, or that the real one lacks, and can choose the wrong order."], "caution": "Some of these results are doubtful; see the notes after them.", "structure": {"cell": {"a": 6.122, "b": 7.919, "c": 6.443, "beta": 92.8}, "sites": [["Ag", "2i", 0, 0.2491, 0], ["Ca", "1g", 0.5, 0, 0.5], ["Pb", "1h", 0.5, 0.5, 0.5], ["Cl", "2m", 0.2281, 0, 0.1562], ["Cl", "2n", 0.2258, 0.5, 0.1626], ["Cl", "4o", 0.2616, 0.2563, 0.6659]], "relaxed_in": "r²SCAN+rVV10", "before_relaxation": {"source": "a calculated one from the Alexandria database", "space_group": "P2/m", "cell": {"a": 6.484, "b": 8.008, "c": 6.584, "beta": 94.52}, "sites": [["Ag", "2i", 0, 0.2497, 0], ["Ca", "1g", 0.5, 0, 0.5], ["Pb", "1h", 0.5, 0.5, 0.5], ["Cl", "2m", 0.1959, 0, 0.1777], ["Cl", "2n", 0.1943, 0.5, 0.1794], ["Cl", "4o", 0.2961, 0.2527, 0.6851]]}}, "values": {"formation_energy_eV_per_atom": -1.289, "energy_above_hull_meV_per_atom": 67, "cohesive_energy_eV_per_atom": 3.13, "band_gap_eV": 0.0, "states_at_fermi_level_per_eV_per_atom": 0.35, "unenhanced_sommerfeld_coefficient_mJ_per_K2_per_mol_of_atoms": 0.82, "density_g_per_cm3": 3.97, "volume_Å3_per_atom": 26.0, "magnetic_order": "ferromagnetic", "kind_of_order_is_decided_in_this_method": false, "net_moment_μB_per_formula_unit": 0.51, "formation_energy_with_spin_orbit_eV_per_atom": -1.267, "band_gap_with_spin_orbit_eV": 0.0, "states_at_fermi_level_with_spin_orbit_per_eV_per_atom": 0.35, "dimensions_of_bonding": 3, "is_polar": false, "nearest_neighbours_Å": {"Ag–Cl": 2.59, "Pb–Cl": 2.67, "Ca–Cl": 2.7}, "neighbours": {"Ag": "6 Cl (2 at 2.59, 2 at 2.61 and 2 at 2.75 Å) [AgCl₆ octahedron, angles 81 to 99°]", "Ca": "6 Cl (2 at 2.70 and 4 at 2.75 Å) [CaCl₆ octahedron, angles 85 to 95°]", "Pb": "6 Cl (4 at 2.67 and 2 at 2.68 Å) [PbCl₆ octahedron]", "Cl1": "2 Ag at 2.59 Å and 1 Ca at 2.70 Å", "Cl2": "2 Ag at 2.61 Å and 1 Pb at 2.68 Å", "Cl3": "1 Pb at 2.67 Å, 1 Ag at 2.75 Å and 1 Ca at 2.75 Å"}, "shortest_distances_of_other_pairs_Å": {"Ag–Ag": 3.95, "Ca–Pb": 3.96}, "lowest_mixture_of_other_formulas": [{"formula": "Ag3Cl5", "space_group": "C2/m", "share_of_atoms": 0.444, "formation_energy_eV_per_atom": -0.621, "structure_is_by_analogy": true}, {"formula": "PbCl2", "space_group": "Pnma", "share_of_atoms": 0.25, "formation_energy_eV_per_atom": -1.464, "structure_is_from": "the Materials Project"}, {"formula": "CaCl2", "space_group": "Pbca", "share_of_atoms": 0.25, "formation_energy_eV_per_atom": -2.808, "structure_is_by_analogy": true}, {"formula": "Cl2", "space_group": "Cmce", "share_of_atoms": 0.056, "formation_energy_eV_per_atom": -0.207, "structure_is_from": "the Materials Project"}], "energy_above_that_mixture_meV_per_atom": 67}, "notes_on_the_results": {"notes": ["Through its 6 Cl, Ag shares edges with 2 Ag, and corners with 4 Ca and 4 Pb. Through its 6 Cl, Ca shares edges with 2 Pb, and corners with 8 Ag. Through its 6 Cl, Pb shares edges with 2 Ca, and corners with 8 Ag.", "The CaCl₂ in the mixture lies 10 meV per atom below a measured form, which is in space group Pnnm (COD 1011280).", "The magnetic order is undecided, since a rougher run with opposed spins, which are slight within the atomic spheres, ended near or below parallel spins and wasn't followed up."], "on_the_method": {"known_error": "On compounds with a large volume per atom in our tests, it missed measured formation enthalpies by 0.06 eV per atom and volumes by 1.7% on average. Its competing phases and elements may have used any of our builds. Put on one zero, their energies agreed within 0.13 meV per atom in nine of ten, but about one magnetic run in fifty ended in another state."}}, "run_times": {"relaxation_and_ground_state": ["The learned potential PET-MAD, first guess at the structure, which DFT may not use (12 atoms): 7 s on 4 vCPUs (AMD EPYC).", "r²SCAN+rVV10 single point, 2 runs (12 atoms): 8 s (60 k-points, light settings) and 40 s (36 k-points, spin-polarised) on 4 vCPUs (Intel Xeon).", "r²SCAN+rVV10 single point, 11 runs: from 7 s (12 atoms, 72 k-points, spin-polarised, light settings) to 28 s (12 atoms, 300 k-points, spin-polarised) on 16 vCPUs (Intel Xeon), summing to 2.2 min.", "r²SCAN+rVV10 relaxation (12 atoms, 120 k-points, spin-polarised, 10 steps): 31 s on 16 vCPUs (Intel Xeon).", "r²SCAN+rVV10 single point with band energies (12 atoms, 300 k-points, bands at 232 k-points, spin-polarised): 41 s on 16 vCPUs (Intel Xeon).", "r²SCAN+rVV10 single point with density of states (12 atoms, 60 k-points, 480-point k-mesh for the density of states, spin-polarised): 22 s on 16 vCPUs (Intel Xeon).", "r²SCAN+rVV10+SOC single point with density of states (12 atoms, 60 k-points, 480-point k-mesh for the density of states): 61 s on 16 vCPUs (Intel Xeon).", "Together these used 81 vCPU-minutes."]}}